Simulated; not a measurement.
{"formula": "LiBr", "space_group": "Fm-3m", "property": "the gap in a hybrid made for molecules, with unscreened exchange at long range", "method": {"name": "a long-range corrected hybrid, starting from the crystal as relaxed in r²SCAN", "program": "dft", "settings": {"hybrid": "LC-wPBE"}, "run_in": "LC-ωPBE", "as_run": ["The DFT code calculated the crystal as relaxed in r²SCAN, with no atom moved, in LC-ωPBE, which has no exact exchange at short range and 100% at long range, on PBE."], "in_general": "CAM-B3LYP (Yanai et al., 2004) and LC-ωPBE (Vydrov and Scuseria, 2006) lack a crystal's screening. Spin–orbit coupling and zero-point motion are left out. Allowing for those, in our tests CAM-B3LYP's gaps were 1 to 3 eV too wide in semiconductors and main-group oxides, and LC-ωPBE's 4 to 5, reaching 5 and 7 with partly filled d shells. CAM-B3LYP was within about 1 eV in alkali halides and alkaline-earth fluorides. The DFT code gives the levels and the moments. Our own scripts find the band edges, taking levels between the k-mesh's points from a like hybrid of shorter range."}, "notes": ["The DFT code calculated the crystal as relaxed in r²SCAN, with no atom moved, in LC-ωPBE, which has no exact exchange at short range and 100% at long range, on PBE."], "structure": {"cell": {"a": 5.481}, "sites": [["Li", "4a", 0, 0, 0], ["Br", "4b", 0.5, 0.5, 0.5]], "relaxed_in": "r²SCAN", "starting_structure": "a measured one from the Crystallography Open Database"}, "values": {"band_gap_by_LC-ωPBE_in_eV": 11.27}, "notes_on_the_results": {"notes": ["Band gap (LC-ωPBE): 11.27 eV, direct, at Γ. The valence bands are as high at a point near k = (0.13, 0.13, 0), to within 0.01 eV. r²SCAN's own gap is 5.87 eV, and direct. Here k is in the reciprocal axes of the conventional cell."]}, "run_times": {"this_calculation": ["LC-ωPBE single point (2 atoms, 5×5×5 k-mesh): 2 s on 16 vCPUs (Intel Xeon).", "The DFT code, double-range-separated hybrid single point with band energies (2 atoms, 5×5×5 k-mesh, bands at 2 k-points): 3 s on 16 vCPUs (AMD EPYC).", "Together these used 80 vCPU-seconds."]}}